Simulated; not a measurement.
{"formula": "ScSbSe3", "space_group": "P2_1/m", "property": "point defect", "of": {"defect": "interstitial H"}, "method": {"name": "r²SCAN+rVV10 supercell at one k-point, searched from several starting structures in PBEsol, corrected for its size, and set against HSE06's band edges", "program": "VASP 6.6.1, with our DFT code for the band edges and the permittivity, and pydefect 0.10.1 for the correction", "known_error": "Hydrogen's levels were 0.07 eV from measured ones on average in eight semiconductors; formation energies were 0.5 eV off for Schottky and Frenkel pairs, nearly all in halides, and a like calculation of neutral oxygen vacancies was 0.8 eV off."}, "notes": ["Charges from +1 to −1 were calculated, in a supercell of 50 atoms whose images lie 10.5 Å apart. There, at one mean-value k-point, away from Γ, VASP relaxed eleven defect structures with PBEsol, and then, with r²SCAN+rVV10, the best at each charge that the defect held. A relaxation stops, often at its first step in the second functional, once it is predicted to gain under 4 meV more in the first or 8 meV in the second, and that gain is counted. One that runs out of steps may have up to 50 meV left. The size correction (after Kumagai and Oba) uses a static permittivity of 8 to 26 by axis.", "H₂ is taken as no richer than at 1000 K and 1 bar, and all else is at 0 K.", "Only its likeliest places were calculated, so a lower one may have been missed. Only the nearest neighbours are listed, so longer bonds may be left out.", "The remaining notes are on the crystal's structure and ground state.", "Without spin–orbit coupling, a narrow gap in r²SCAN+rVV10 of a compound of Sb, Te, Hg or Tl can be too wide as well as too narrow."], "values": {"host_band_gap_eV": 1.13, "stable_charges": [1, -1], "transition_levels": [{"charges": "+1/-1", "above_valence_band_eV": 0.49, "below_conduction_band_eV": 0.64}], "formation_energy_with_fermi_level_at_valence_band_top_eV": {"+1": 1.26, "-1": 2.23}, "formation_energy_with_fermi_level_in_mid_gap_eV": 1.66, "growth_for_these_energies": {"favours_the_defect": "most", "chemical_potentials_from_elements_at_0_K_eV": {"H": -0.71}, "in_equilibrium_with": ["H₂ gas at 1000 K and 1 bar"]}}, "structure": {"cell": {"a": 7.007, "b": 3.888, "c": 9.657, "beta": 89.94}, "sites": [["Sc", "2e", 0.0688, 0.25, 0.326], ["Sb", "2e", 0.4195, 0.25, 0.7017], ["Se", "2e", 0.0876, 0.25, 0.8323], ["Se", "2e", 0.397, 0.25, 0.1587], ["Se", "2e", 0.7772, 0.25, 0.5095]], "relaxed_in": "r²SCAN+rVV10", "starting_structure": "a calculated one from the Alexandria database"}, "ground_state": {"method": "r²SCAN+rVV10", "program": "our DFT code", "energy_above_hull_meV_per_atom": 27, "magnetic_order": "none"}, "notes_on_the_results": {"notes": ["Aligned by the mean electrostatic potential, HSE06's valence-band top lies 0.10 eV below r²SCAN+rVV10's, and its conduction-band bottom 0.26 eV above r²SCAN+rVV10's, whose gap is 0.78 eV with the supercell's settings. These values leave out spin–orbit coupling, which narrows the ground state's gap by 0.04 eV. Unless it is said below, a deep level stays put while those edges move, so its depth changes by that edge's shift.", "The level (+1/−1) takes more than one electron at once (negative U), and there the charge 0 lies 0.46 eV higher by a hydrogen-like estimate.", "At a charge of +1, it has 1 Se at 1.48 Å. At a charge of −1, it has 2 Sb at 1.96 to 2.19 Å and 1 Sc at 2.05 Å."]}, "run_times": {"this_property": ["Our DFT code, r²SCAN single point, 2 runs (10 atoms): 7 s (36 k-points) and 13 s (144 k-points) on 4 vCPUs (AMD EPYC).", "Our DFT code, r²SCAN single point with band energies (10 atoms, 96 k-points, bands at 139 k-points): 12 s on 16 vCPUs (AMD EPYC).", "Our DFT code, r²SCAN single point with band energies, 2 runs (10 atoms): 13 s (72 k-points, bands at 4 k-points) and 18 s (96 k-points, bands at 40 k-points) on 4 vCPUs (AMD EPYC).", "Our DFT code, HSE06 single point with band energies (10 atoms, 72 k-points, bands at 2 k-points): 2.9 min on 16 vCPUs (AMD EPYC).", "Our DFT code, r²SCAN DFPT Γ-point phonons, permittivity and Born charges with their ground state (10 atoms, 96 k-points, further k-points of its own for the field's response): 82 s on 16 vCPUs (AMD EPYC).", "pydefect, finite-size charge corrections, 15 runs: 2 to 3 s each on 4 vCPUs, summing to 40 s.", "Its runs, timed or not, include those on the perfect crystal, and any on an element, but not those behind its hull of competing phases."]}}